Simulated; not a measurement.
{"formula": "Li2Ba3UO6", "space_group": "C2/m", "property": "relaxed structure and formation energy", "method": {"name": "r²SCAN+U (U = 1 eV on uranium)", "program": "dft", "known_error": "On oxides and halides of Ce and uranium in our tests, it missed measured formation enthalpies by 0.04 eV per atom on average."}, "notes": ["A learned potential took the relaxation's first steps, and DFT finished it. No distortion of lower symmetry was looked for, except any that an order of spins or orbitals brings, so the crystal may be unstable against one.", "The values with spin–orbit coupling rest on a further run, with no atom moved and the spins started along c. All the others leave it out.", "The hull is built from a list of measured and predicted phases of these elements, in the same method. Most of those were relaxed by a learned potential and then loosely by DFT, which in a few left the potential's cell as it was.", "The energies of the metals with a U, and of O₂, F₂ and Cl₂, each have a shift that is fitted to measured formation enthalpies.", "A label such as Ba1 counts that element's sites, in the structure's order.", "The formation energy is relative to bcc Li, bcc Ba, uranium's fitted energy and O₂'s fitted energy.", "Our list of phases has no other structure of this formula, so none was compared.", "The moments on uranium are the spins alone, without the orbital moment, which opposes the spin and is usually as large or larger. The real moments on uranium, and their order, may be quite different, or they may vanish.", "Uranium has no stable isotope, so this crystal is radioactive.", "The formation energy isn't corrected for spin–orbit coupling.", "r²SCAN+U can choose the wrong magnetic order, or give one to a crystal that really has none."], "caution": "Some of these results are doubtful; see the notes after them.", "structure": {"cell": {"a": 10.452, "b": 6.013, "c": 7.126, "beta": 90.36}, "sites": [["Li", "4i", 0.3362, 0, 0.2287], ["Ba", "2a", 0, 0, 0], ["Ba", "4i", 0.3358, 0, 0.6433], ["U", "2c", 0, 0, 0.5], ["O", "4i", 0.1744, 0, 0.3415], ["O", "8j", 0.0715, 0.2497, 0.6902]], "relaxed_in": "r²SCAN+U (U = 1 eV on uranium)", "before_relaxation": {"source": "a calculated one from the Alexandria database", "space_group": "P-3m1", "cell": {"a": 6.071, "c": 7.194}, "sites": [["Li", "2d", "1/3", "2/3", 0.2233], ["Ba", "1a", 0, 0, 0], ["Ba", "2d", "1/3", "2/3", 0.6425], ["U", "1b", 0, 0, 0.5], ["O", "6i", 0.1641, 0.8359, 0.3232]]}}, "values": {"formation_energy_eV_per_atom": -2.843, "energy_above_hull_meV_per_atom": 56, "band_gap_eV": 0.0, "states_at_fermi_level_per_eV_per_atom": 0.07, "unenhanced_sommerfeld_coefficient_mJ_per_K2_per_mol_of_atoms": 0.16, "density_g_per_cm3": 5.64, "volume_Å3_per_atom": 18.66, "magnetic_order": "antiferromagnetic", "kind_of_order_is_decided_in_this_method": true, "net_moment_μB_per_formula_unit": 0.0, "band_gap_with_spin_orbit_eV": 0.0, "states_at_fermi_level_with_spin_orbit_per_eV_per_atom": 0.07, "dimensions_of_bonding": 3, "is_polar": false, "nearest_neighbours_Å": {"Li–O": 1.88, "U–O": 2.15, "Ba–O": 2.73}, "neighbours": {"Li": "3 O at 1.88 Å [LiO₃, with angles of 107 and 109°]", "Ba1": "6 O (4 at 2.78 and 2 at 3.03 Å)", "Ba2": "9 O at 2.73 to 3.16 Å and 1 Li at 2.95 Å", "U": "6 O at 2.15 Å [UO₆ octahedron]", "O1": "1 Li at 1.88 Å, 1 U at 2.15 Å and 4 Ba (1 at 2.73, 2 at 3.01 and 1 at 3.03 Å)", "O2": "1 Li at 1.88 Å, 1 U at 2.15 Å and 4 Ba at 2.78 to 3.16 Å"}, "shortest_distances_of_other_pairs_Å": {"Ba–U": 3.56, "Li–U": 3.96}, "lowest_mixture_of_other_formulas": [{"formula": "Ba2UO4", "space_group": "Pbam", "share_of_atoms": 0.583, "formation_energy_eV_per_atom": -3.29, "structure_is_from": "Alexandria"}, {"formula": "Li2O", "space_group": "Fm-3m", "share_of_atoms": 0.25, "formation_energy_eV_per_atom": -2.031, "structure_is_from": "the Materials Project"}, {"formula": "BaO", "space_group": "Fm-3m", "share_of_atoms": 0.167, "formation_energy_eV_per_atom": -2.833, "structure_is_from": "the Materials Project"}], "energy_above_that_mixture_meV_per_atom": 56}, "notes_on_the_results": {"notes": ["The states at the Fermi level are averaged over about 0.1 eV. Its bands overlap so little that this average may be what gives it most of them, so they and the Sommerfeld coefficient are only rough.", "The crystal's relaxation began in space group P-3m1 with 12 atoms in the primitive cell, and didn't keep that symmetry.", "Through its 3 O, Li shares a face with 1 Ba, edges with 3 Ba, and corners with 3 Ba and 3 U. Through its 6 O, Ba1 shares faces with 2 U, edges with 6 Ba, and corners with 6 Li and 6 Ba (Ba–O–Ba 176 to 179°). Through its 9 O, Ba2 shares faces with 1 Li, 3 Ba and 3 U, edges with 3 Li and 3 Ba, and corners with 9 Ba. Through its 6 O, U shares faces with 8 Ba, and corners with 6 Li.", "Occupations of the f shells' natural orbitals, out of 1 for each spin, with U = 1 eV on uranium: U, majority 0.99, 0.25, 0.23 × 2, 0.09 × 3 and minority 0.18 × 3, 0.08 × 3, 0.00. These 5f orbitals are found without spin–orbit coupling, which would mix them, so the real states are combinations of them.", "The electrons with a U may settle in several states, and this is the lowest that a search found in this cell.", "Any gap is under 0.05 eV, as the valence and conduction bands touch or nearly do.", "With spin–orbit coupling it has no gap, as the valence and conduction bands touch. Without it there is none, as they touch.", "The crystal comes out as a metal with its U, which suits insulators: a U favours moments, and an order of charges or orbitals that would open a gap can be missed."]}, "run_times": {"relaxation_and_ground_state": ["The learned potential PET-OMat, first guess at the structure, which DFT may not use (12 atoms): 10 s on 4 vCPUs (Intel Xeon).", "r²SCAN+U single point, 8 runs: from 13 s (12 atoms, 144 k-points, light settings) to 1.7 min (24 atoms, 16 k-points, spin-polarised, light settings) on 4 vCPUs (Intel Xeon), summing to 6.1 min.", "r²SCAN+U single point, 6 runs (spin-polarised): from 12 s (24 atoms, 72 k-points, light settings) to 2.0 min (24 atoms, 192 k-points) on 16 vCPUs (Intel Xeon), summing to 5.6 min.", "r²SCAN+U search for the lowest filling of the orbitals, 3 runs (spin-polarised, light settings): from 26 s (24 atoms, 9 k-points) to 2.8 min (12 atoms, 18 k-points) on 4 vCPUs (Intel Xeon), summing to 5.0 min.", "r²SCAN+U relaxation, 3 runs (spin-polarised): from 87 s (12 atoms, 243 k-points, 7 steps) to 10 min (24 atoms, 96 k-points, 12 steps) on 16 vCPUs (Intel Xeon), summing to 16 min.", "r²SCAN+U single point with band energies, 3 runs (24 atoms, 192 k-points, spin-polarised): from 1.7 min (bands at 15 k-points) to 4.1 min (bands at 169 k-points) on 16 vCPUs (Intel Xeon), summing to 7.6 min.", "r²SCAN+U single point with density of states (24 atoms, 45 k-points, 360-point k-mesh for the density of states, spin-polarised): 70 s on 16 vCPUs (Intel Xeon).", "r²SCAN+U+SOC single point with density of states (24 atoms, 45 k-points, 360-point k-mesh for the density of states): 12 min on 16 vCPUs (Intel Xeon).", "r²SCAN+U+SOC single point with band energies (24 atoms, 45 k-points, bands at 10 k-points): 5.3 min on 16 vCPUs (Intel Xeon).", "Together these used 14 vCPU-hours."]}}